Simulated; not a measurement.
{"formula": "MnFeGa", "space_group": "Pnma", "property": "surface energy and work function", "of": {"face": "(1 0 1)", "termination": "Ga, with Mn at 0.14 Å beneath it as cut"}, "method": {"name": "r²SCAN on a slab", "program": "dft", "known_error": "In our r²SCAN tests on four faces of Fe and Ni, work functions were 0.25 to 1.0 eV too low, and Fe's mean surface energy matched measurement; other magnets' are untested."}, "notes": ["The slab was started in the crystal's magnetic order, and no other was tried at the face.", "The surface stress is rough: in our test on one face of a metal, it went from 0.8 to 1.9 N/m with the mesh and the thickness.", "The moments are sizes, for each element's outermost atoms, however deep those lie. Each is within a sphere whose radius is about 0.4 of its atom's shortest bond, so a change in that bond at the face changes the value by that alone.", "The cut breaks 21.2 Mn–Fe (2.70 to 3.03 Å), 15.9 Fe–Ga (2.55 to 2.90 Å), 15.9 Mn–Ga (2.54 to 2.55 Å), 5.3 Ga–Ga (2.94 Å) and 5.3 Mn–Mn (2.73 Å) bonds per nm², for the two new faces together.", "The slab is bare and stoichiometric. A learned potential (PET-OMat) chose its cut and starting positions, from which r²SCAN relaxed it. A reconstruction may have been missed, and no other thickness was tried.", "The remaining notes are on the crystal's structure and ground state.", "r²SCAN puts the magnetic metals Cr, Fe and Co too low in energy beside many of their compounds, so one that has been made can seem unstable, most of all where that element is among its competing phases.", "r²SCAN can give a metal moments that are too large, or that the real one lacks, and can choose the wrong order.", "r²SCAN's large moments on Mn made several metals' volumes over 5% too large in our tests."], "values": {"surface_energy_J_per_m2": 1.74, "work_function_eV": 4.23, "tensile_surface_stress_averaged_over_directions_N_per_m": 1.8, "outer_atoms_move_out_from_slab_middle_A": {"Ga": -0.05}, "moment_within_spheres_of_topmost_atoms_μB": {"Mn": 3.81, "Fe": 2.91}, "their_moment_within_spheres_in_the_crystal_μB": {"Mn": 3.38, "Fe": 2.63}}, "structure": {"cell": {"a": 4.999, "b": 4.115, "c": 7.698}, "sites": [["Mn", "4c", 0.1133, 0.25, 0.1782], ["Fe", "4c", 0.1366, 0.25, 0.52], ["Ga", "4c", 0.1817, 0.25, 0.8499]], "relaxed_in": "r²SCAN", "starting_structure": "a calculated one from the Open Quantum Materials Database", "slab": {"atoms": 36, "thickness_A": 12.6, "surface_cell": {"a": 4.11, "b": 9.18, "gamma": 90.0}}}, "ground_state": {"method": "r²SCAN", "program": "dft", "energy_above_hull_meV_per_atom": 13, "magnetic_order": "ferromagnetic"}, "run_times": {"this_property": ["The learned potential PET-OMat, first guess at the structure, which DFT may not use (12 atoms): 9 s on 4 vCPUs (Intel Xeon).", "The learned potential PET-OMat, screening and relaxations of candidate slabs, 4 runs (at most 96 atoms): from 36 s (1 face) to 4.3 min (15 faces) on 16 vCPUs (AMD EPYC), summing to 6.9 min.", "r²SCAN relaxation in a fixed cell, 2 runs (36 atoms, spin-polarised, cell with vacuum, 5 steps): 5 s (45 k-points) and 6 s (36 k-points) on one H100 GPU.", "r²SCAN relaxation in a fixed cell (24 atoms, 72 k-points, spin-polarised, cell with vacuum, 4 steps): 9.7 min on 4 vCPUs (Intel Xeon Platinum 8488C).", "r²SCAN single point, 5 runs (spin-polarised): from 27 s (12 atoms, 1,386 k-points) to 4.5 min (36 atoms, 112 k-points, cell with vacuum) on 16 vCPUs, summing to 9.6 min.", "r²SCAN single point (12 atoms, 1,456 k-points, spin-polarised): 2.7 min on 4 vCPUs (Intel Xeon 6975P-C).", "Together these used 5.2 vCPU-hours and 12 s of an H100.", "These runs were for 3 cuts of its faces together."]}}